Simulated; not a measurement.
{"formula": "Zr2Zn3", "space_group": "Cmcm", "property": "relaxed structure and formation energy", "method": {"name": "r²SCAN", "program": "dft", "known_error": "On alloys and other crystals with few anions or none in our tests, it missed measured formation enthalpies by 0.05 eV per atom and volumes by 1.5% on average. Its competing phases and elements may have used any of our builds. Put on one zero, their energies agreed within 0.13 meV per atom in nine of ten, but about one magnetic run in fifty ended in another state."}, "notes": ["A learned potential took the relaxation's first steps, and DFT finished it. No distortion of lower symmetry was looked for, except any that an order of spins or orbitals brings, so the crystal may be unstable against one.", "The hull is built from a list of measured and predicted phases of these elements, in the same method. Most of those were relaxed by a learned potential and then loosely by DFT, which in a few left the potential's cell as it was.", "In our tests the cohesive energies of 22 transition metals missed by 0.4 eV per atom on average, and a compound carries its elements' errors in proportion.", "The states at the Fermi level are averaged over about 0.1 eV.", "A label such as Zr1 counts that element's sites, in the structure's order.", "The formation energy is relative to ω-Zr (lower in r²SCAN than its usual form) and hcp Zn."], "caution": "Some of these results are doubtful; see the notes after them.", "structure": {"cell": {"a": 3.258, "b": 25.723, "c": 4.236}, "sites": [["Zr", "4c", 0, 0.073, 0.25], ["Zr", "4c", 0, 0.7861, 0.25], ["Zn", "4c", 0, 0.3808, 0.25], ["Zn", "4c", 0, 0.4764, 0.25], ["Zn", "4c", 0, 0.6718, 0.25]], "relaxed_in": "r²SCAN", "before_relaxation": {"source": "a calculated one from the Alexandria database", "space_group": "Cmcm", "cell": {"a": 3.236, "b": 26.091, "c": 4.29}, "sites": [["Zr", "4c", 0, 0.0727, 0.25], ["Zr", "4c", 0, 0.7845, 0.25], ["Zn", "4c", 0, 0.3806, 0.25], ["Zn", "4c", 0, 0.4763, 0.25], ["Zn", "4c", 0, 0.6718, 0.25]]}}, "values": {"formation_energy_eV_per_atom": -0.31, "energy_above_hull_meV_per_atom": 44, "cohesive_energy_eV_per_atom": 3.47, "band_gap_eV": 0.0, "states_at_fermi_level_per_eV_per_atom": 0.69, "unenhanced_sommerfeld_coefficient_mJ_per_K2_per_mol_of_atoms": 1.63, "density_g_per_cm3": 7.08, "volume_Å3_per_atom": 17.75, "magnetic_order": "antiferromagnetic", "kind_of_order_is_decided_in_this_method": false, "net_moment_μB_per_formula_unit": 0.0, "dimensions_of_bonding": 3, "is_polar": false, "nearest_neighbours_Å": {"Zn–Zn": 2.44, "Zr–Zn": 2.88}, "neighbours": {"Zr1": "12 Zn at 2.92 to 3.02 Å and 2 Zr at 3.26 Å", "Zr2": "7 Zn (4 at 2.88, 2 at 2.93 and 1 at 2.94 Å) and 6 Zr (4 at 3.25 and 2 at 3.26 Å)", "Zn1": "3 Zn (1 at 2.46 and 2 at 2.51 Å) and 6 Zr (4 at 2.92 and 2 at 2.93 Å)", "Zn2": "3 Zn (2 at 2.44 and 1 at 2.46 Å) and 6 Zr (4 at 2.96 and 2 at 2.97 Å)", "Zn3": "4 Zn (2 at 2.51 and 2 at 3.26 Å, the nearest two 115° apart) and 7 Zr (4 at 2.88, 1 at 2.94 and 2 at 3.02 Å)"}, "lowest_mixture_of_other_formulas": [{"formula": "ZrZn2", "space_group": "Fd-3m", "share_of_atoms": 0.6, "formation_energy_eV_per_atom": -0.374, "structure_is_from": "the Materials Project"}, {"formula": "ZrZn", "space_group": "Pm-3m", "share_of_atoms": 0.4, "formation_energy_eV_per_atom": -0.322, "structure_is_from": "the Materials Project"}], "energy_above_that_mixture_meV_per_atom": 44}, "notes_on_the_results": {"notes": ["Another structure of this formula, one from Alexandria in space group P4/mbm, lies 15 meV per atom below the crystal. That structure has a formation energy of −0.325 eV per atom and 17.8 Å³ per atom, and is listed with 10 atoms in its primitive cell. On its own mesh of k-points, that structure's gap is zero in r²SCAN.", "The magnetic order is undecided, since the lowest states are too close to rank with confidence. DFT often gives a metal weak moments that the real one lacks, so this one's may not be real."]}, "run_times": {"relaxation_and_ground_state": ["The learned potential PET-MAD, first guess at the structure, which DFT may not use (10 atoms): 15 s on 4 vCPUs (AMD EPYC).", "r²SCAN single point, 2 runs (10 atoms): 15 s (405 k-points, light settings) and 18 s (80 k-points, spin-polarised) on 4 vCPUs (Intel Xeon).", "r²SCAN single point, 14 runs (spin-polarised): from 9 s (10 atoms, 384 k-points, light settings) to 1.8 min (20 atoms, 192 k-points, light settings) on 16 vCPUs, summing to 11 min.", "r²SCAN relaxation (10 atoms, 405 k-points, spin-polarised, 5 steps): 26 s on 16 vCPUs (Intel Xeon).", "r²SCAN single point with band energies (20 atoms, 360 k-points, bands at 144 k-points, spin-polarised): 2.1 min on 16 vCPUs (Intel Xeon).", "Together these used 3.7 vCPU-hours."]}}